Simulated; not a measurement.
{"formula": "Ni2CoS3", "space_group": "P3m1", "property": "Bader charges", "method": {"name": "r²SCAN, with Bader's analysis of the density", "program": "our DFT code", "known_error": "In our tests on over 100 crystals, our DFT code's and VASP's mean charges of an element differed by 0.01 e in the median, and by about 0.3 e at most, in perchlorates, where our DFT code's match a calculation with all the electrons."}, "notes": ["Sites are numbered by element in the order of the structure's list, and are given only where an element's atoms differ by 0.05 e or more.", "A Bader charge is not an oxidation state: in a salt it's usually smaller, and in an alloy it also counts how the atoms share the space.", "Our own script averages the atoms' charges, and gives any maximum of the density on a bond between two like atoms of a non-metal or metalloid to those atoms.", "Electrons between the atoms, as in an electride, count as an atom's unless the density has a maximum there.", "The remaining notes are on the crystal's structure and ground state.", "Without a U, r²SCAN can turn an insulating sulfide or selenide with moments into a metal, as r²SCAN did GaV₄S₈ in our tests, though most such metals had no gap in HSE06 either.", "r²SCAN can give a metal moments that are too large, or that the real one lacks, and can choose the wrong order."], "caution": "The crystal's structure or ground state is in some doubt; see the notes after the results.", "values": {"mean_charges_e": {"Ni": 0.63, "Co": 0.87, "S": -0.71}, "charges_of_unlike_sites_e": {"Ni1": 0.61, "Ni2": 0.66, "S1": -0.63, "S2": -0.8, "S3": -0.7}, "mean_basin_volumes_Å3": {"Ni": 12.0, "Co": 12.1, "S": 20.8}}, "structure": {"cell": {"a": 3.66, "c": 8.49}, "sites": [["Ni", "1a", 0, 0, 0], ["Ni", "1b", "1/3", "2/3", 0.3279], ["Co", "1c", "2/3", "1/3", 0.682], ["S", "1a", 0, 0, 0.2578], ["S", "1b", "1/3", "2/3", 0.5869], ["S", "1c", "2/3", "1/3", 0.9395]], "relaxed_in": "r²SCAN", "starting_structure": "a calculated one from the Alexandria database"}, "ground_state": {"method": "r²SCAN", "program": "our DFT code", "energy_above_hull_meV_per_atom": 61, "magnetic_order": "antiferromagnetic"}, "notes_on_the_results": {"notes": ["The remaining notes are on the crystal's structure and ground state.", "Against the structure on which the magnetic orders were first compared, the lowest one's relaxation strains the crystal by up to 3.0% and shifts atoms by up to 0.07 Å."]}, "run_times": {"this_property": ["Our DFT code, r²SCAN single point with Bader charges (12 atoms, 576 k-points, spin-polarised): 65 s on 16 vCPUs (AMD EPYC)."]}}